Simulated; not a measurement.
{"formula": "La2O2ICl", "space_group": "P4mm", "property": "effective masses", "method": {"name": "r²SCAN without spin–orbit coupling or phonons, as the bare bands' conductivity masses, averaged over each edge's carriers at 300 K", "program": "The DFT code and BoltzTraP2 26.3.1", "known_error": "In our tests against HSE06 with spin–orbit coupling, r²SCAN's mean masses were 8% off for the electrons of 12 semiconductors and 13% off for the holes of nine, which were mostly too light."}, "notes": ["A carrier's mass is the harmonic mean over directions.", "The distance to the next band is the least at one k-point, among the states within 0.1 eV of the edge.", "Spin–orbit coupling on its heavy atoms can change the masses markedly.", "The remaining notes are on the crystal's structure and ground state.", "The gap in r²SCAN is typically 20 to 30% too narrow, by our tests.", "With spin–orbit coupling a gap in r²SCAN is usually too narrow, so it needn't be nearer the real one than the gap without."], "structure": {"cell": {"a": 4.128, "c": 8.19}, "sites": [["La", "1a", 0, 0, 0], ["La", "1b", 0.5, 0.5, 0.294], ["O", "2c", 0.5, 0, 0.152], ["I", "1a", 0, 0, 0.5315], ["Cl", "1b", 0.5, 0.5, 0.8437]], "relaxed_in": "r²SCAN", "starting_structure": "a calculated one, made by putting other elements into a structure from the Materials Project or the Crystallography Open Database and relaxing it with the learned potential PET-OMat"}, "values": {"electron_mass_mₑ": 1.0, "electron_masses_by_direction_mₑ": {"in the ab plane": 0.77, "along c": 3.0}, "electron_density_of_states_mass_mₑ": 1.1, "effective_density_of_conduction_states_at_300_K_per_cm3": 2.9e+19, "conduction_bottom_at": "Γ", "distance_to_the_next_conduction_band_eV": 0.42, "hole_mass_mₑ": 1.1, "hole_masses_by_direction_mₑ": {"in the ab plane": 0.85, "along c": 3.8}, "hole_density_of_states_mass_mₑ": 3.2, "effective_density_of_valence_states_at_300_K_per_cm3": 1.4e+20, "valence_top_at": "Γ", "distance_to_the_next_valence_band_eV": 0.0}, "ground_state": {"method": "r²SCAN", "program": "dft", "energy_above_hull_meV_per_atom": 23, "magnetic_order": "none"}, "notes_on_the_results": {"notes": ["Two bands meet at the valence top, to within 5 meV."]}, "run_times": {"this_property": ["r²SCAN single point with band energies, 5 runs (6 atoms, 64 k-points): from 8 s (bands at 1 k-point) to 21 s (bands at 251 k-points) on 4 vCPUs (Intel Xeon), summing to 76 s.", "r²SCAN single point with band energies, 2 runs (6 atoms, 64 k-points, bands at 320 k-points): 11 to 17 s each on 16 vCPUs (Intel Xeon).", "BoltzTraP2, band interpolation and Boltzmann transport (6 atoms, 5 bands, 637 irreducible k-points): 22 s on 4 vCPUs (AMD EPYC).", "Together these used 14 vCPU-minutes."]}}